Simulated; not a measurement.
{"formula": "RbSH·H2O", "space_group": "Cmc2_1", "property": "band gap", "method": {"name": "HSE06, without phonons or spin–orbit coupling, but for the values that name the coupling", "program": "dft", "known_error": "In our tests on crystals other than halides to which it gave 4 to 6 eV, HSE06 missed 14 measured band gaps by 0.4 eV on average, nearly always too narrow, and 28 edges of absorption by as much, either way."}, "caution": "The crystal's structure or ground state is in some doubt; see the notes after the results.", "structure": {"cell": {"a": 4.852, "b": 11.721, "c": 6.735}, "sites": [["Rb", "4a", 0, 0.1498, 0], ["O", "4a", 0, 0.1925, 0.4404], ["H", "4a", 0, 0.4294, 0.2984], ["H", "8b", 0.158, 0.1471, 0.4893], ["S", "4a", 0, 0.45, 0.1021]], "relaxed_in": "r²SCAN+rVV10", "starting_structure": "a calculated one, made by putting other elements into a structure from the Materials Project or the Crystallography Open Database and relaxing it with the learned potential PET-OMat"}, "values": {"band_gap_eV": 4.87, "gap_type": "direct", "valence_top_at": "Γ", "conduction_bottom_at": "Γ", "least_direct_gap_eV": 4.87, "band_gap_with_spin_orbit_eV": 4.87}, "ground_state": {"method": "r²SCAN+rVV10", "program": "dft", "energy_above_hull_meV_per_atom": 14, "band_gap_eV": 4.17, "magnetic_order": "none"}, "notes_on_the_results": {"notes": ["Spin–orbit coupling doesn't change the gap in r²SCAN on this structure, and so is taken not to change HSE06's.", "The remaining notes are on the crystal's structure and ground state.", "The crystal's relaxation moved far from the starting structure."]}, "run_times": {"this_property": ["HSE06 single point with band energies (12 atoms, 36 k-points, bands at 4 k-points): 12 s on 16 vCPUs (Intel Xeon).", "r²SCAN single point, 2 runs (12 atoms): 11 s (48 k-points) and 19 s (240 k-points) on 4 vCPUs (Intel Xeon).", "r²SCAN single point with band energies, 2 runs (12 atoms, 48 k-points): 11 s (bands at 4 k-points) and 20 s (bands at 76 k-points) on 4 vCPUs (Intel Xeon).", "r²SCAN+SOC single point with band energies (12 atoms, 48 k-points, with a search for the band edges over many further k-points): 22 s on 16 vCPUs (Intel Xeon).", "Together these used 13 vCPU-minutes.", "Of these, the runs added for a study of the band edges with spin–orbit coupling (methods run: r²SCAN, r²SCAN+SOC) used 9.9 vCPU-minutes.", "A calculation may also rest on runs that weren't added for it."]}}